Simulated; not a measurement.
{"formula": "CsHgAuSe2", "space_group": "Cmme", "property": "relaxed structure and formation energy", "method": {"name": "r²SCAN+rVV10", "program": "dft"}, "notes": ["A learned potential took the relaxation's first steps, and DFT finished it. No distortion of lower symmetry was looked for, except any that an order of spins or orbitals brings, so the crystal may be unstable against one.", "The values with spin–orbit coupling rest on a further run, with no atom moved. All the others leave it out.", "The hull is built from a list of measured and predicted phases of these elements, in the same method. Most of those were relaxed by a learned potential and then loosely by DFT, which in a few left the potential's cell as it was.", "In our tests the cohesive energies of 22 transition metals missed by 0.4 eV per atom on average, and a compound carries its elements' errors in proportion.", "Our list of phases has no other structure of this formula, so none was compared.", "The gap in r²SCAN+rVV10 is typically 20 to 30% too narrow, by our tests."], "values": {"formation_energy_eV_per_atom": -0.642, "energy_above_hull_meV_per_atom": 1, "cohesive_energy_eV_per_atom": 2.79, "band_gap_eV": 1.56, "gap_is_direct": false, "least_direct_gap_eV": 1.77, "density_g_per_cm3": 7.47, "volume_Å3_per_atom": 30.59, "magnetic_order": "none", "formation_energy_with_spin_orbit_eV_per_atom": -0.637, "band_gap_with_spin_orbit_eV": 1.53, "least_direct_gap_with_spin_orbit_eV": 1.73, "dimensions_of_bonding": 3, "is_polar": false, "nearest_neighbours_Å": {"Au–Se": 2.42, "Hg–Se": 2.72, "Cs–Se": 3.7}, "neighbours": {"Cs": "8 Se (2 at 3.70 and 6 at 3.87 Å) and 2 Au at 3.79 Å [distorted CsSe₈ cube]", "Hg": "4 Se at 2.72 Å and 2 Hg at 3.36 Å [HgSe₄ tetrahedron, angles 104 to 116°]", "Au": "2 Se at 2.42 Å (180° apart)", "Se": "1 Au at 2.42 Å, 2 Hg at 2.72 Å and 4 Cs (1 at 3.70 and 3 at 3.87 Å)"}, "shortest_distances_of_other_pairs_Å": {"Au–Au": 3.36, "Hg–Au": 3.69}, "lowest_mixture_of_other_formulas": [{"formula": "Cs2Hg3Se4", "space_group": "Ibam", "share_of_atoms": 0.6, "formation_energy_eV_per_atom": -0.754, "structure_is_from": "the Materials Project"}, {"formula": "CsAu3Se2", "space_group": "P-3m1", "share_of_atoms": 0.4, "formation_energy_eV_per_atom": -0.477, "structure_is_from": "the Materials Project"}], "energy_above_that_mixture_meV_per_atom": 1}, "structure": {"cell": {"a": 6.727, "b": 13.85, "c": 6.566}, "sites": [["Cs", "4g", 0, 0.25, 0.265], ["Hg", "4a", 0.25, 0, 0], ["Au", "4d", 0, 0, 0.5], ["Se", "8m", 0, 0.114, 0.7799]], "relaxed_in": "r²SCAN+rVV10", "before_relaxation": {"source": "a calculated one, made by putting other elements into a structure from the Materials Project or the Crystallography Open Database and relaxing it with the learned potential PET-OMat", "space_group": "Cmme", "cell": {"a": 7.269, "b": 14.051, "c": 6.705}, "sites": [["Cs", "4g", 0, 0.25, 0.2698], ["Hg", "4a", 0.25, 0, 0], ["Au", "4d", 0, 0, 0.5], ["Se", "8m", 0, 0.1076, 0.7861]]}}, "notes_on_the_results": {"notes": ["Through its 4 Se, Hg shares edges with 2 Hg. That count leaves out Cs and Au.", "The formation energy is relative to bcc Cs, solid Hg, fcc Au and trigonal Se.", "No moments survive from a start with parallel spins.", "The band gap is indirect, from the zone-boundary point k = (0, 0, 0.5) to Γ. The least direct gap lies at the zone-boundary point k = (0, 0, 0.5). Here k is in the reciprocal axes of the conventional cell."], "on_the_method": {"known_error": "On compounds with a large volume per atom in our tests, it missed measured formation enthalpies by 0.06 eV per atom and volumes by 1.7% on average. Its competing phases and elements may have used any of our builds. Put on one zero, their energies agreed within 0.13 meV per atom in nine of ten, but about one magnetic run in fifty ended in another state."}}, "run_times": {"relaxation_and_ground_state": ["The learned potential PET-MAD, first guess at the structure, which DFT may not use (10 atoms): 12 s on 4 vCPUs (Intel Xeon).", "r²SCAN+rVV10 single point, 3 runs (10 atoms): from 7 s (3×3×3 k-mesh) to 25 s (128 k-points) on 4 vCPUs (Intel Xeon), summing to 49 s.", "r²SCAN+rVV10 relaxation (10 atoms, 36 k-points, 5 steps): 22 s on 4 vCPUs (Intel Xeon).", "r²SCAN+rVV10 single point with band energies (10 atoms, 36 k-points, bands at 63 k-points): 19 s on 16 vCPUs (Intel Xeon).", "r²SCAN+rVV10 single point with band energies, 2 runs (10 atoms, 36 k-points): 12 s (bands at 17 k-points) and 21 s (bands at 26 k-points) on 4 vCPUs (Intel Xeon).", "r²SCAN+rVV10+SOC single point with band energies (10 atoms, 3×3×3 k-mesh, bands at 10 k-points): 11 s on 16 vCPUs (Intel Xeon).", "Together these used 16 vCPU-minutes."]}}